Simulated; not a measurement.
{"fragment": "cyclo[CCHCH(O)CHCH]", "formula": "C5H4O", "face": "W(110)", "about": "Part of a network of reactions for the thermal atomic layer deposition of W on itself. The slab was cut from the crystal at rev-vdW-DF2's lattice (a = 3.172 Å), and is 6.7 Å thick, with its lowest 50% of atoms held. In rev-vdW-DF2's tests of this slab with Cl, CO and an adatom, a finer k-mesh than the energies' moved an energy of adsorption by up to 0.04 eV (2.1%), a wider cell (where the site was the same) by 0.010 eV (0.5%), and more held layers by 0.02 eV (0.8%), where the percentages are of those energies' mean size.", "method": "Plane-wave PAW DFT. rev-vdW-DF2 made the structures and vibrations, from starts that learned potentials proposed, and r²SCAN+rVV10, optB88-vdW and RPBE are single points on those structures. optB88-vdW is close kin to rev-vdW-DF2, so their agreement shows little, and RPBE has no dispersion, so it binds large fragments too weakly. A star marks what is adsorbed. Each fragment is alone in its cell on a clean face, where a film that grows is crowded and rough. Energies are electronic, with no zero-point energy unless they say so. The slab is W64, with its lowest 32 atoms held, in a cell of 1.14 nm² by 22.5 Å, with a dipole correction. Its k-mesh is 3×3 for structures and 3×3 for energies, which are extrapolated from a Gaussian smearing of 0.2 eV. Each energy had a search for lower electronic states. rev-vdW-DF2's also tested for a magnet, and the other methods have spin only where it found one. Free molecules and solids were relaxed in rev-vdW-DF2 too, in cells and meshes of their own, and each method has one cutoff for them and the slab. Atoms count as bonded within 1.22 times the sum of their covalent radii plus 0.1 Å, and hollows of different stacking aren't told apart. Wavenumbers are with the slab held still, so by the reduced mass the stretch of a bond to one of its atoms is too low, by up to about half where that atom is much the lighter.", "search": "The learned potential PET-MAD relaxed 112 starts, which were made by docking it at random sites. It then tried 96 changes to the lowest. Another learned potential relaxed 144 more starts. DFT relaxed 3 of the proposed structures.", "known_errors": ["Against 9 binding energies of H, O and small molecules on Ru, Rh and Ir, derived from measurements, the mean absolute error was 0.33 eV (29% of the mean size) in rev-vdW-DF2, 0.49 (43%) in r²SCAN+rVV10, 0.33 (29%) in optB88-vdW and 0.29 (25%) in RPBE. In rev-vdW-DF2, all of them were too strong. RPBE's error is mostly that of NH₃ and two alkanes, which it binds too weakly or not at all. In rev-vdW-DF2, 7 differences between them of over 0.2 eV (0.61 on average) were 25% off, and 100% had the right sign. So rev-vdW-DF2 missed our pass mark (0.2 eV and 25%, with differences under 50% off and 85% right in sign). Trends between faces are barely tested. No measured case had a halogen, a precursor or a large ligand, or was on Mo or a compound.", "A random 75 early fragments were searched again, about three times as hard and from another seed. In rev-vdW-DF2 that found a state over 0.1 eV lower (3% of a mean formation energy) in 6 of them, by at most 0.8 eV. The larger ones among them had had about 50 to 65 starts on PET-MAD, where later ones have 112."], "first_starts_that_became_something_else_on_PET-MAD": {"cyclo[C(O)CHCCHCH]* + H*": 15, "cyclo[CCHCHCHCH]* + O*": 11, "CHCHCCHCO* + H*": 2, "CHCHCCHCHO*": 2, "others": 11}, "formation_energy_eV": {"reaction": "H2O(g) + 5 CH4(g) → cyclo[CCHCH(O)CHCH]* + 9 H2(g)", "rev-vdW-DF2": 3.7, "r²SCAN+rVV10": 4.17, "optB88-vdW": 3.79, "RPBE": 5.86, "range": "2.16 eV, 49% of their mean size (0.47 eV without RPBE)", "signs": "agree"}, "in_rev-vdW-DF2": {"bonded": "O to 2 W; C to 1 W (×3); C to 3 W", "bonds_to_the_slab_Å": {"O1–W(s)": [2.1, 2.13], "C4–W(s)": [2.16], "C6–W(s)": [2.15, 2.29, 2.55], "C7–W(s)": [2.14], "C9–W(s)": [2.33]}, "own_bonds_Å": {"O1–C2": 1.5, "C2–C4": 1.51, "C4–C6": 1.51, "C6–C7": 1.51, "C2–C9": 1.53, "C7–C9": 1.48}, "bader_charge_e": -1.89, "bader_charges_e": {"O1": -1.07, "C2": 0.39, "C4": -0.26, "C6": -0.58, "C7": -0.26, "C9": -0.27}, "work_function_eV": {"clean": 5.02, "with_it": 4.51}, "d_band_centre_of_the_bonded_atoms_when_clean_eV": 0.0, "largest_move_of_a_slab_atom_Å": 0.13, "wavenumbers_cm-1": "117 183 221 317 364 379 448 517 546 592 681 702 735 762 806 872 889 913 964 1011 1033 1122 1155 1236 1241 1259 2941 3034 3042 3054", "poses_and_their_eV_above_it_on_the_structures_mesh": [["O to 2 W; C to 1 W (×3); C to 3 W", 0.0], ["O to 1 W; C to 1 W (×2); C to 3 W; C to 2 W", 0.22]], "structure_Å": "O1 0.00 0.00 1.68; C2 1.25 0.04 2.51; H3 0.88 0.10 3.55; C4 2.17 1.18 2.10; H5 2.20 2.07 2.73; C6 3.47 0.59 1.63; C7 3.49 -0.84 2.10; H8 4.28 -1.22 2.75; C9 2.06 -1.22 2.23; H10 1.80 -2.13 2.78; W(s) 0.28 -1.38 0.13; W(s) -0.67 1.24 0.09; W(s) 2.11 1.35 -0.04; W(s) 4.83 1.25 0.09; W(s) 2.98 -1.38 0.09"}, "doubts": ["Some of these results are doubtful; see the notes after them."], "notes_on_the_results": {"doubts": ["In DFT 1 of its 3 starts didn't stay whole, and the lowest of those became cyclo[CCHCHCHCH]* + O*, so this minimum may be a high and short-lived one, whose energy is no guide to how strongly the face binds it."]}, "run_times": ["a search for a fragment's poses with the learned potential PET-MAD (74 atoms): 382 s on 16 vCPUs (AMD EPYC).", "relaxations with a learned potential, and not DFT (74 atoms): 7 s on one shared H100.", "rev-vdW-DF2 relaxation of a slab, 4 runs (64 to 74 atoms): 78 to 464 s each on 16 vCPUs (AMD EPYC, Intel Xeon).", "rev-vdW-DF2 single point on a slab, with a search for lower electronic states, 3 runs (64 to 74 atoms): 35 to 826 s each on 16 vCPUs (AMD EPYC, Intel Xeon).", "r²SCAN+rVV10 single point on a slab, with a search for lower electronic states, 2 runs (64 to 74 atoms): 183 to 196 s each on 16 vCPUs (AMD EPYC, Intel Xeon).", "optB88-vdW single point on a slab, with a search for lower electronic states, 2 runs (64 to 74 atoms): 60 to 75 s each on 16 vCPUs (AMD EPYC, Intel Xeon).", "RPBE single point on a slab, with a search for lower electronic states, 2 runs (64 to 74 atoms): 36 to 39 s each on 16 vCPUs (AMD EPYC).", "rev-vdW-DF2 force constants of an adsorbate by finite differences in the DFT code, 2 runs (74 atoms): 823 to 1,024 s each on 16 vCPUs (AMD EPYC)."]}